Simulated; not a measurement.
{"formula": "RbZnScBr6", "space_group": "P312", "property": "refractive index and optical absorption", "method": {"name": "r²SCAN+rVV10 by independent particles, moved to HSE06's gap, without excitons, local fields, phonons or spin–orbit coupling", "program": "dft", "known_error": "In our tests on 54 crystals with direct gaps over 1.2 eV, it missed the refractive index measured below the gap by 3% on average, while Abbe numbers were about a quarter too high, and absorption near the edge was often only half the measured."}, "notes": ["The onsets rest on HSE06's gap, which is too narrow in such halides, and leave out excitons, which lower a real edge and so take back part of that error. In our tests on five, that gap lay from 1.5 eV under the measured edge of absorption to 0.3 above it.", "The remaining notes are on the crystal's structure and ground state.", "The gap of a halide in r²SCAN+rVV10 is typically 25 to 35% too narrow, by our tests."], "caution": "Some of these results are doubtful; see the notes after them.", "values": {"refractive_index_at_long_wavelengths": 1.83, "electronic_permittivity": 3.33, "refractive_index_at_589_nm": 1.87, "refractive_index_at_589_nm_by_polarisation": {"across c": 1.89, "along c": 1.84}, "birefringence_at_long_wavelengths": 0.035, "birefringence_at_589_nm": 0.045, "abbe_number": 23, "onset_of_direct_absorption_at_1_per_μm_eV": 4.29, "onset_above_band_gap_eV": 0.01, "onset_of_direct_absorption_at_10_per_μm_eV": 4.54, "direct_absorption_at_589_nm_per_μm": 0, "efficiency_of_an_ideal_solar_cell_0.5_μm_thick_by_direct_absorption_percent": 0.0}, "structure": {"cell": {"a": 6.784, "c": 7.548}, "sites": [["Rb", "1a", 0, 0, 0], ["Zn", "1d", "1/3", "2/3", 0.5], ["Sc", "1f", "2/3", "1/3", 0.5], ["Br", "6l", 0.0038, 0.3704, 0.2994]], "relaxed_in": "r²SCAN+rVV10", "starting_structure": "a calculated one from the Alexandria database"}, "ground_state": {"method": "r²SCAN+rVV10", "program": "dft", "energy_above_hull_meV_per_atom": 52, "magnetic_order": "none"}, "notes_on_the_results": {"notes": ["Every transition is moved up by 0.91 eV, which makes the least direct gap 4.28 eV, as in HSE06. That is also its band gap, to within 0.02 eV.", "The transition across r²SCAN+rVV10's least direct gap, at Γ, is weak: its Kane energy 2|p|²/m is 0.65 eV, as a mean over polarisations (0.97 across c and 0.00 along c). That is summed over the 2 transitions within about 0.03 eV of the lowest. The first transition at that point whose mean Kane energy is 1 eV or more lies 0.24 eV higher.", "Some polarisation reaches 1 per μm at 4.28 eV, and at 4.49 eV all of them do, a spread of 0.20 eV. By axis, it is first reached at 4.28 eV across c and 4.49 eV along c.", "Up to 11 eV, the mean ε₂, smoothed by 0.1 eV, has 5 peaks, of which the lowest in energy and the most prominent are 3.0 at 4.9 eV, 3.3 at 6.8 eV, 4.4 at 8.5 eV and 3.6 at 9.8 eV.", "Spin–orbit coupling, which is left out, narrows the least direct gap by 0.16 eV, and may move the onsets by as much."]}, "run_times": {"this_property": ["HSE06 single point with band energies (9 atoms, 3×3×3 k-mesh, bands at 7 k-points): 16 s on 16 vCPUs (Intel Xeon).", "r²SCAN+rVV10 single point with independent-particle optics (9 atoms, 4×4×4 k-mesh, 95 bands, k·p interpolation between the k-points): 62 s on 4 vCPUs (Intel Xeon).", "r²SCAN+rVV10 single point with independent-particle optics (9 atoms, 4×4×4 k-mesh, 1 k-point for the optics, 27 empty bands): 40 s on 4 vCPUs (Intel Xeon).", "Together these used 11 vCPU-minutes."]}}